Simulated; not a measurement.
{"formula": "Tl4VCl6", "space_group": "P4/mnc", "property": "relaxed structure and formation energy", "method": {"name": "r²SCAN+U+rVV10 (U = 1 eV on V)", "program": "our DFT code", "known_error": "On oxides and halides with a U in our tests, it missed measured formation enthalpies by 0.03 eV per atom and volumes by 2% on average. Its competing phases and elements may have used any of our builds. Put on one zero, their energies agreed within 0.13 meV per atom in nine of ten, but about one magnetic run in fifty ended in another state."}, "notes": ["A learned potential took the relaxation's first steps, and DFT finished it. No distortion of lower symmetry was looked for, except any that an order of spins or orbitals brings, so the crystal may be unstable against one.", "The values with spin–orbit coupling rest on a further run, with no atom moved and the spins started along c. All the others leave it out. In our tests on six compounds, our DFT code and VASP differed by 0.01 eV per atom on average in the coupling's effect on the formation energy.", "The hull is built from a list of measured and predicted phases of these elements, in the same method. Most of those were relaxed by a learned potential and then loosely by DFT, which in a few left the potential's cell as it was.", "The energies of the metals with a U, and of O₂, F₂ and Cl₂, each have a shift that is fitted to measured formation enthalpies.", "A label such as Cl1 counts that element's sites, in the structure's order.", "The formation energy is relative to hcp Tl, V's fitted energy and Cl₂'s fitted energy.", "Our list of phases has no other structure of this formula, so none was compared.", "In our tests on five chlorides and bromides, the gap in r²SCAN with a U was up to 1.5 eV too narrow.", "With spin–orbit coupling a gap in r²SCAN+U+rVV10 is usually too narrow, so it needn't be nearer the real one than the gap without.", "r²SCAN+U+rVV10 can choose the wrong magnetic order, or give one to a crystal that really has none."], "values": {"formation_energy_eV_per_atom": -1.289, "energy_above_hull_meV_per_atom": 6, "band_gap_eV": 1.89, "gap_is_direct": false, "least_direct_gap_eV": 1.92, "density_g_per_cm3": 5.92, "volume_Å3_per_atom": 27.55, "magnetic_order": "antiferromagnetic", "kind_of_order_is_decided_in_this_method": true, "net_moment_μB_per_formula_unit": 0.0, "formation_energy_with_spin_orbit_eV_per_atom": -1.226, "band_gap_with_spin_orbit_eV": 1.68, "dimensions_of_bonding": 3, "is_polar": false, "nearest_neighbours_Å": {"V–Cl": 2.49, "Tl–Cl": 3.08}, "neighbours": {"Tl": "6 Cl (2 at 3.08, 2 at 3.14 and 2 at 3.26 Å) and 1 Tl at 3.46 Å [2 more Cl at 3.77 Å]", "V": "6 Cl (2 at 2.49 and 4 at 2.54 Å) [VCl₆ octahedron]", "Cl1": "1 V at 2.49 Å and 4 Tl at 3.14 Å", "Cl2": "1 V at 2.54 Å and 4 Tl (2 at 3.08 and 2 at 3.26 Å)"}, "shortest_distances_of_other_pairs_Å": {"Tl–V": 3.86}, "lowest_mixture_of_other_formulas": [{"formula": "TlCl", "space_group": "Pm-3m", "share_of_atoms": 0.545, "formation_energy_eV_per_atom": -1.158, "structure_is_from": "the Materials Project"}, {"formula": "TlVCl3", "space_group": "Pnma", "share_of_atoms": 0.455, "formation_energy_eV_per_atom": -1.459, "structure_is_by_analogy": true}], "energy_above_that_mixture_meV_per_atom": 6}, "structure": {"cell": {"a": 8.217, "c": 8.977}, "sites": [["Tl", "8g", 0.1487, 0.6487, 0.25], ["V", "2a", 0, 0, 0], ["Cl", "4e", 0, 0, 0.2779], ["Cl", "8h", 0.1304, 0.2806, 0]], "relaxed_in": "r²SCAN+U+rVV10 (U = 1 eV on V)", "before_relaxation": {"source": "a calculated one from the Alexandria database", "space_group": "P4/mnc", "cell": {"a": 8.491, "c": 9.226}, "sites": [["Tl", "8g", 0.1571, 0.6571, 0.25], ["V", "2a", 0, 0, 0], ["Cl", "4e", 0, 0, 0.2693], ["Cl", "8h", 0.1205, 0.2715, 0]]}}, "notes_on_the_results": {"notes": ["Through its 6 Cl, Tl shares faces with 2 V, edges with 6 Tl, and corners with 6 Tl (Tl–Cl–Tl 168 to 171°). Through its 6 Cl, V shares faces with 8 Tl.", "The relaxed crystal is itself among the listed phases, one from Alexandria.", "The spins lie 7.3 Å or more apart and hardly couple, so they would be paramagnetic at all but the lowest temperatures.", "Occupations of the d shells' natural orbitals, out of 1 for each spin, with U = 1 eV on V: V, majority 0.99 × 3, 0.16, 0.15 and minority 0.13, 0.12, 0.03 × 3.", "The band gap is indirect, from X to Γ. The least direct gap lies at Γ."]}, "run_times": {"relaxation_and_ground_state": ["The learned potential PET-OMat, first guess at the structure, which DFT may not use (22 atoms): 11 s on 4 vCPUs (AMD EPYC).", "Our DFT code, r²SCAN+U+rVV10 single point, 3 runs (spin-polarised): from 8 s (22 atoms, 3×3×3 k-mesh, light settings) to 21 s (44 atoms, 8 k-points, light settings) on 16 vCPUs (Intel Xeon), summing to 39 s.", "Our DFT code, r²SCAN+U+rVV10 single point, 2 runs (22 atoms, spin-polarised, light settings): 25 s (3×3×3 k-mesh) and 27 s (16 k-points) on 4 vCPUs (Intel Xeon).", "Our DFT code, r²SCAN+U+rVV10 relaxation, 3 runs (22 atoms, spin-polarised): from 32 s to 37 s (both of those: 5×5×5 k-mesh, 2 steps) on 16 vCPUs (Intel Xeon), summing to 1.8 min.", "Our DFT code, r²SCAN+U+rVV10 single point (22 atoms, 3×3×3 k-mesh, light settings): 49 s on 4 vCPUs (Intel Xeon).", "Our DFT code, r²SCAN+U+rVV10 single point with band energies, 3 runs (22 atoms, spin-polarised): from 22 s (3×3×3 k-mesh, bands at 12 k-points) to 40 s (5×5×5 k-mesh, bands at 32 k-points) on 16 vCPUs (Intel Xeon), summing to 1.7 min.", "Our DFT code, r²SCAN+U+rVV10+SOC single point with band energies, 2 runs (22 atoms, 3×3×3 k-mesh): 33 s (bands at 12 k-points) and 67 s (with a search for the band edges over many further k-points) on 16 vCPUs (Intel Xeon).", "Together these used 1.7 vCPU-hours."]}}